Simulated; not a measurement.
{"formula": "Zr2CoZn", "space_group": "P4/mmm", "property": "electric field gradients and quadrupole couplings", "method": {"name": "r²SCAN", "program": "dft", "known_error": "In our tests on 74 crystals, none a known magnet or with a U, 83 quadrupole couplings lay typically 10% from the measured ones, but small ones can be far off, and in four salts with nearly degenerate d orbitals Fe's Mössbauer splittings were mostly 1.6 to 3 times too large."}, "notes": ["The gradients are for atoms at rest. Vzz is the tensor's principal value of largest size. A coupling is the size of eQVzz/h, for the isotope's tabulated quadrupole moment Q (Stone, IAEA, INDC(NDS)-0833, 2021).", "The gradients are those of the magnetic state, whose order, uneven filling of the orbitals or slight distortion can give a site a gradient or an asymmetry that the structure's symmetry forbids. Where it makes a site's atoms differ, the largest is given. An NQR line leaves out the hyperfine field of that order, which would split it.", "The remaining notes are on the crystal's structure and ground state.", "r²SCAN puts the magnetic metals Cr, Fe and Co too low in energy beside many of their compounds, so one that has been made can seem unstable, most of all where that element is among its competing phases.", "r²SCAN can give a metal moments that are too large, or that the real one lacks, and can choose the wrong order."], "caution": "Some of these results are doubtful; see the notes after them.", "structure": {"cell": {"a": 3.247, "c": 6.634}, "sites": [["Zr", "2g", 0, 0, 0.2401], ["Co", "1c", 0.5, 0.5, 0], ["Zn", "1d", 0.5, 0.5, 0.5]], "relaxed_in": "r²SCAN", "starting_structure": "a calculated one from the Alexandria database"}, "values": {"sites": {"Zr": {"Vzz_1e21_V_per_m2": -0.46, "asymmetry": 0.0, "isotope": "91Zr", "quadrupole_coupling_size_MHz": 1.94, "highest_NQR_line_MHz": 0.581}, "Co": {"Vzz_1e21_V_per_m2": -1.75, "asymmetry": 0.0, "Vzz_axis": "along c", "isotope": "59Co", "quadrupole_coupling_size_MHz": 17.8, "highest_NQR_line_MHz": 3.81}, "Zn": {"Vzz_1e21_V_per_m2": -0.47, "asymmetry": 0.0, "isotope": "67Zn", "quadrupole_coupling_size_MHz": 1.38, "highest_NQR_line_MHz": 0.414}}}, "ground_state": {"method": "r²SCAN", "program": "dft", "energy_above_hull_meV_per_atom": 18, "magnetic_order": "antiferromagnetic"}, "notes_on_the_results": {"notes": ["By Löwdin's projections, Co's d orbitals hold 7.75 electrons, and dxy + dx²−y² − (dxz + dyz)/2 − dz² is −0.03, with z along the axis of Vzz. These counts move charge from anions to cations, so they compare only between sites with like neighbours, and to about 0.03 electron. A positive imbalance makes Vzz more positive, but uneven p orbitals, which aren't counted, often outweigh it.", "At Zr and Zn, a coarser mesh of k-points may change the gradient by up to a quarter, or by 0.04 × 10²¹ V/m² where it is small."]}, "run_times": {"this_property": ["r²SCAN single point with electric field gradients, 2 runs (8 atoms, spin-polarised): 48 s (1,350 k-points) and 83 s (2,888 k-points) on 16 vCPUs (Intel Xeon).", "r²SCAN single point (8 atoms, 1,536 k-points, spin-polarised): 42 s on 16 vCPUs (AMD EPYC).", "Together these used 46 vCPU-minutes."]}}